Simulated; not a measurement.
{"material": "amorphous SiO₂/largely crystalline HfO₂ with an oxide layer of 50% Al and 50% Ca", "family": "dipole layers between amorphous silica and largely crystalline hafnia", "design": {"dopant": "Ca", "codopant": "Al", "share": 50}, "added_cations_1e14_per_cm2": {"Al": 3.63, "Ca": 3.63}, "method": "Learned potentials made this structure. NEP89 quenched the two films, and PET-MAD relaxed them, and then, with every mass set to 25 u, melted the middle of the stack at 5000 K, held it at 3200 K for 4.5 ps, cooled it to 1400 K in 9 ps and then to 100 K, and relaxed it. r²SCAN at 500 eV (PAW, Γ point, dipole correction) then relaxed it for up to 12 steps, towards 0.12 eV/Å. Atoms tagged 0 stayed where the potentials put them, and those tagged 2 moved as one body. The undoped stacks' and crystalline oxides' values were calculated beforehand in the DFT code, with the same PAW files. A threshold shift is the vacuum step of a blank, which is the same stack with a layer of HfO₂, less this stack's.", "check_against_measurements": "This method missed its check: for six elements, differences between mean shifts were 0.32 V off, where 0.25 was allowed and predicting no change gives 0.44. That supports a large change's direction, and not its size. The other quantities are unchecked. Measured with Al alone, in other stacks: +40 mV for each 10¹⁴/cm² (Suarez-Segovia et al., IEEE Electron Device Letters), and +0.12 V for 0.56 nm of its oxide (Zheng et al., IEEE Transactions on Electron Devices, 2022). No measured shift was compared for Ca.", "limits": "There is no silicon channel, gate metal or fixed charge, and the layer was put at the interface by hand. The potentials have no explicit long-range electrostatics. PET-MAD's energies favour large dipoles more than r²SCAN's do, so it probably exaggerates differences between layers. The slab's free faces can set its gap. The melt's height is fixed by an assumed volume for each oxide, which the added thickness mostly repeats.", "note": "This is one small glass. Its step scatters from glass to glass by 0.6 to 1.2 V, depending on the layer, so only the mean of many is a prediction. A state's shares are as the DFT code divides it among the atoms, and another division would give other shares.", "zero_of_the_shifts": "The blank only adds HfO₂ to HfO₂, which should shift nothing, yet its vacuum step lies 0.26 ± 0.05 V from that of the stack with no layer, for an unknown cause. So the zero of these shifts is unsure by about that much, and those from the blank were mostly more negative than the measured ones.", "threshold_shift_of_all_cells_V": {"mean": -0.407, "standard_error": 0.08, "cells": 128, "mean_from_the_stack_with_no_layer": -0.143}, "r2SCAN": {"vacuum_step_hafnia_less_silica_eV": -1.005, "slab_gap_eV": 4.017, "highest_filled_state_shares": {"Si": 0.0, "O": 0.94, "Hf": 0.05, "Al": 0.0, "Ca": 0.0}, "lowest_empty_state_shares": {"Si": 0.0, "O": 0.41, "Hf": 0.57, "Al": 0.0, "Ca": 0.02}, "threshold_shift_V": -0.523, "largest_force_left_eV_per_angstrom": 0.114, "dopants": {"Al": {"effective_coordination_number": 4.21, "oxygen_bond_angstrom": 1.787, "share_of_its_oxygens_on_Si": 0.4, "share_of_its_oxygens_on_Hf": 0.6}, "Ca": {"effective_coordination_number": 5.03, "oxygen_bond_angstrom": 2.377, "share_of_its_oxygens_on_Si": 0.4, "share_of_its_oxygens_on_Hf": 0.75}}, "Si_O_Si_bridges": 42, "oxygens_on_one_Si": 12, "O_O_bonds": 0}, "structure_from_the_learned_potentials": {"cell_angstrom": [10.5, 10.5, 29.0], "elements": "Si O O O O O O O O O Si O Si O O Si Si Si O O O O Si O O O O O Si O O Si O O O Si Si O O O O O O O O Si O Si O O Si Si Si O Si Si Si Si O O Si O O Si O O O Si O O Si O O O Hf Hf Hf O O Hf Hf O O O O Hf O O O Hf O O Hf O O O Hf O O Hf Hf Hf O Hf O O O O Hf O Hf O O O Hf Hf O O O O Hf O Hf O Hf O O O O Hf O O O O O O O Hf O O O O Hf Hf Al O Ca O Ca Al O Ca O Al O O Al O O Ca O O", "tags": "101111111000101100001001001001001111110001001000101111111000110011000111211211111111222211121212121221211221222221112122212122121222112111211222111111111111111111", "positions_angstrom": [[5.499, 4.628, 11.835], [1.604, 3.578, 8.819], [9.098, 1.515, 9.91], [0.561, 2.638, 11.13], [8.514, 5.676, 12.391], [8.125, 9.643, 9.958], [7.23, 0.493, 12.045], [6.186, 4.543, 10.321], [5.603, 9.455, 10.765], [5.848, 6.997, 9.182], [1.526, 3.075, 7.286], [8.261, 9.441, 5.555], [8.281, 1.307, 12.994], [1.726, 1.472, 7.221], [10.137, 7.518, 11.723], [1.027, 6.839, 11.214], [8.939, 3.014, 6.201], [4.393, 4.19, 7.228], [9.164, 0.213, 7.678], [5.529, 4.785, 6.17], [4.373, 1.301, 10.476], [5.599, 0.946, 6.384], [9.341, 0.075, 6.06], [9.8, 0.818, 12.459], [7.541, 5.536, 7.739], [2.897, 3.779, 6.623], [4.191, 5.211, 16.503], [0.413, 10.182, 5.799], [8.28, 0.438, 8.999], [2.106, 7.003, 12.397], [4.138, 5.215, 8.461], [7.196, 8.347, 6.187], [0.921, 5.263, 10.786], [7.676, 8.281, 12.091], [0.644, 10.438, 10.353], [0.212, 1.052, 16.383], [1.602, 9.308, 9.653], [4.948, 3.156, 12.318], [1.435, 9.415, 8.039], [3.192, 10.084, 6.15], [8.231, 4.339, 5.498], [8.042, 0.588, 14.451], [5.116, 2.912, 7.924], [6.744, 0.899, 8.713], [8.349, 6.774, 9.958], [7.1, 5.345, 6.18], [7.702, 2.66, 7.225], [7.386, 6.855, 8.683], [3.031, 9.56, 10.34], [7.171, 6.848, 5.5], [1.474, 3.795, 10.394], [5.084, 5.661, 9.719], [10.318, 1.198, 10.928], [8.308, 2.899, 12.945], [4.43, 10.259, 9.99], [8.612, 6.997, 11.548], [7.131, 9.582, 11.247], [1.708, 10.411, 6.782], [7.702, 8.119, 7.717], [9.097, 1.572, 5.409], [3.739, 2.252, 11.637], [6.215, 5.009, 13.232], [4.488, 10.1, 8.379], [6.295, 1.896, 7.522], [1.342, 7.736, 9.911], [2.879, 1.556, 12.746], [5.653, 8.899, 6.205], [4.717, 10.113, 6.77], [10.487, 3.394, 6.712], [2.944, 3.509, 10.947], [1.975, 6.771, 14.002], [4.437, 5.786, 11.235], [4.669, 5.985, 23.59], [1.131, 6.001, 19.871], [5.258, 6.038, 17.968], [6.108, 9.488, 22.064], [8.511, 3.805, 16.575], [1.248, 2.532, 19.94], [1.515, 8.121, 17.61], [7.536, 0.905, 19.344], [2.55, 7.493, 19.404], [6.314, 7.835, 17.943], [6.091, 2.598, 19.9], [3.911, 7.66, 17.676], [2.227, 5.987, 23.539], [0.857, 2.487, 22.058], [9.92, 9.487, 23.59], [4.993, 0.738, 21.772], [3.902, 5.925, 19.456], [3.116, 1.381, 16.517], [1.184, 1.029, 17.706], [10.242, 7.737, 21.776], [4.954, 9.439, 18.25], [4.994, 7.736, 21.777], [3.428, 9.383, 19.588], [10.243, 4.238, 21.774], [6.833, 1.31, 15.967], [2.227, 2.487, 23.532], [2.315, 5.262, 14.463], [8.774, 4.235, 23.167], [6.111, 2.487, 22.068], [7.593, 3.996, 19.504], [9.92, 5.986, 23.59], [7.568, 7.878, 19.526], [6.224, 9.578, 19.961], [4.993, 4.236, 21.776], [2.269, 0.734, 21.577], [8.909, 5.122, 15.054], [0.858, 5.988, 22.064], [2.227, 9.49, 23.537], [3.521, 4.234, 23.164], [7.478, 2.489, 23.546], [7.521, 4.232, 21.583], [10.035, 2.489, 16.053], [0.744, 4.324, 18.866], [10.092, 8.74, 17.998], [7.521, 0.742, 21.583], [0.742, 5.291, 16.741], [7.52, 7.736, 21.582], [4.668, 9.486, 23.588], [3.521, 0.735, 23.162], [8.709, 2.371, 19.923], [6.108, 5.985, 22.066], [6.615, 5.964, 19.91], [3.522, 7.735, 23.166], [7.478, 9.49, 23.537], [8.631, 9.729, 19.074], [2.271, 4.238, 21.578], [0.876, 9.434, 19.831], [8.772, 7.736, 23.166], [9.922, 2.485, 23.587], [10.242, 0.736, 21.772], [6.804, 4.667, 17.669], [3.67, 1.345, 18.508], [4.669, 2.484, 23.591], [2.412, 3.916, 17.961], [0.412, 7.098, 14.371], [2.054, 0.589, 19.495], [7.478, 5.988, 23.539], [9.296, 4.409, 18.375], [9.28, 7.228, 18.967], [2.27, 7.736, 21.582], [0.858, 9.487, 22.062], [8.774, 0.736, 23.167], [2.442, 4.667, 16.257], [1.36, 0.74, 15.266], [9.633, 9.101, 14.548], [9.72, 10.295, 16.545], [4.83, 3.8, 14.751], [7.928, 4.529, 13.575], [7.785, 2.142, 17.566], [1.283, 2.533, 13.804], [6.362, 0.18, 17.58], [10.151, 6.27, 15.716], [4.937, 1.654, 15.662], [2.69, 3.053, 15.511], [2.846, 8.371, 16.444], [3.66, 9.907, 16.613], [9.424, 7.732, 16.353], [3.774, 3.518, 19.713], [2.85, 7.83, 14.84], [7.091, 3.23, 15.239]]}, "structure_after_r2SCAN": {"cell_angstrom": [10.5, 10.5, 29.0], "elements": "Si O O O O O O O O O Si O Si O O Si Si Si O O O O Si O O O O O Si O O Si O O O Si Si O O O O O O O O Si O Si O O Si Si Si O Si Si Si Si O O Si O O Si O O O Si O O Si O O O Hf Hf Hf O O Hf Hf O O O O Hf O O O Hf O O Hf O O O Hf O O Hf Hf Hf O Hf O O O O Hf O Hf O O O Hf Hf O O O O Hf O Hf O Hf O O O O Hf O O O O O O O Hf O O O O Hf Hf Al O Ca O Ca Al O Ca O Al O O Al O O Ca O O", "tags": "101111111000101100001001001001001111110001001000101111111000110011000111211211111111222211121212121221211221222221112122212122121222112111211222111111111111111111", "positions_angstrom": [[5.457, 4.591, 11.815], [1.604, 3.578, 8.819], [9.093, 1.513, 9.902], [0.554, 2.577, 11.126], [8.42, 5.633, 12.371], [8.115, 9.628, 9.941], [7.186, 0.48, 11.982], [6.176, 4.534, 10.313], [5.569, 9.412, 10.746], [5.848, 6.997, 9.182], [1.526, 3.075, 7.286], [8.261, 9.441, 5.555], [8.225, 1.248, 12.972], [1.726, 1.472, 7.221], [10.085, 7.471, 11.746], [0.952, 6.776, 11.196], [8.939, 3.014, 6.201], [4.393, 4.19, 7.228], [9.164, 0.213, 7.678], [5.529, 4.785, 6.17], [4.274, 1.242, 10.48], [5.599, 0.946, 6.384], [9.341, 0.075, 6.06], [9.752, 0.766, 12.44], [7.541, 5.536, 7.739], [2.897, 3.779, 6.623], [4.017, 5.031, 16.441], [0.413, 10.182, 5.799], [8.28, 0.438, 8.999], [2.037, 6.87, 12.373], [4.138, 5.215, 8.461], [7.196, 8.347, 6.187], [0.818, 5.207, 10.756], [7.636, 8.256, 12.068], [0.619, 10.39, 10.357], [0.029, 0.885, 16.313], [1.562, 9.252, 9.648], [4.926, 3.103, 12.263], [1.435, 9.415, 8.039], [3.192, 10.084, 6.15], [8.231, 4.339, 5.498], [7.958, 0.483, 14.393], [5.116, 2.912, 7.924], [6.744, 0.899, 8.713], [8.352, 6.757, 9.948], [7.1, 5.345, 6.18], [7.702, 2.66, 7.225], [7.386, 6.855, 8.683], [3.003, 9.46, 10.318], [7.171, 6.848, 5.5], [1.436, 3.761, 10.393], [5.082, 5.658, 9.717], [10.293, 1.152, 10.923], [8.281, 2.84, 12.94], [4.384, 10.208, 9.988], [8.561, 6.959, 11.546], [7.099, 9.555, 11.212], [1.708, 10.411, 6.782], [7.702, 8.119, 7.717], [9.097, 1.572, 5.409], [3.68, 2.221, 11.638], [6.136, 4.95, 13.234], [4.488, 10.1, 8.379], [6.295, 1.896, 7.522], [1.258, 7.687, 9.898], [2.831, 1.568, 12.779], [5.653, 8.899, 6.205], [4.717, 10.113, 6.77], [10.487, 3.394, 6.712], [2.905, 3.492, 10.948], [1.859, 6.57, 13.963], [4.41, 5.764, 11.22], [4.443, 5.795, 23.514], [0.922, 5.821, 19.792], [5.069, 5.855, 17.924], [5.882, 9.298, 21.988], [8.319, 3.639, 16.521], [1.046, 2.339, 19.86], [1.319, 7.941, 17.544], [7.323, 0.717, 19.268], [2.35, 7.306, 19.344], [6.122, 7.642, 17.867], [5.88, 2.406, 19.822], [3.716, 7.469, 17.639], [2.001, 5.797, 23.463], [0.631, 2.297, 21.982], [9.693, 9.296, 23.514], [4.767, 0.548, 21.696], [3.706, 5.742, 19.412], [2.951, 1.168, 16.434], [1.019, 0.852, 17.62], [10.016, 7.547, 21.7], [4.762, 9.257, 18.176], [4.768, 7.546, 21.701], [3.218, 9.2, 19.517], [10.017, 4.048, 21.698], [6.666, 1.13, 15.898], [2.001, 2.297, 23.456], [2.146, 5.037, 14.386], [8.547, 4.045, 23.091], [5.884, 2.296, 21.993], [7.386, 3.798, 19.432], [9.693, 5.796, 23.514], [7.367, 7.695, 19.455], [6.003, 9.392, 19.882], [4.767, 4.045, 21.7], [2.043, 0.544, 21.501], [8.762, 4.987, 15.031], [0.632, 5.798, 21.988], [2.001, 9.3, 23.461], [3.295, 4.044, 23.088], [7.252, 2.299, 23.47], [7.295, 4.042, 21.507], [9.869, 2.334, 16.004], [0.562, 4.135, 18.793], [9.892, 8.581, 17.95], [7.295, 0.552, 21.507], [0.591, 5.128, 16.697], [7.294, 7.546, 21.506], [4.442, 9.296, 23.512], [3.295, 0.545, 23.086], [8.493, 2.171, 19.86], [5.881, 5.795, 21.99], [6.396, 5.776, 19.834], [3.296, 7.545, 23.09], [7.252, 9.3, 23.461], [8.423, 9.536, 19.033], [2.045, 4.048, 21.502], [0.661, 9.254, 19.746], [8.546, 7.546, 23.09], [9.695, 2.295, 23.511], [10.016, 0.546, 21.696], [6.617, 4.485, 17.602], [3.492, 1.138, 18.428], [4.442, 2.294, 23.515], [2.249, 3.75, 17.917], [0.304, 6.921, 14.337], [1.865, 0.399, 19.417], [7.252, 5.798, 23.463], [9.107, 4.203, 18.325], [9.062, 7.042, 18.863], [2.044, 7.546, 21.506], [0.632, 9.297, 21.986], [8.547, 0.546, 23.091], [2.28, 4.48, 16.214], [1.147, 0.552, 15.17], [9.556, 8.961, 14.494], [9.525, 10.141, 16.506], [4.673, 3.621, 14.692], [7.841, 4.46, 13.541], [7.584, 1.966, 17.499], [1.119, 2.439, 13.786], [6.184, -0.034, 17.48], [10.01, 6.122, 15.681], [4.772, 1.477, 15.607], [2.513, 2.863, 15.492], [2.666, 8.161, 16.4], [3.472, 9.699, 16.53], [9.274, 7.59, 16.27], [3.581, 3.325, 19.654], [2.756, 7.586, 14.817], [6.923, 3.05, 15.175]]}, "run_times": ["melt and quench of 2 cells with the learned potential PET-MAD, 64 runs (162 atoms): 1,917 to 4,628 s each on 4 vCPUs (AMD EPYC, Intel Xeon).", "r²SCAN relaxation, 128 runs (162 atoms): 103 to 1,247 s each on 16 vCPUs (AMD EPYC, Intel Xeon).", "HSE06 single point, 4 runs (162 atoms): 404 to 486 s each on 16 vCPUs (AMD EPYC)."]}